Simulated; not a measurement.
{"formula": "Sm2SiO4Se", "space_group": "Pbcm", "property": "core-level shift in X-ray photoemission", "of": {"line": "Sm 3d", "reference": "fcc samarium, in space group 225"}, "method": {"name": "r²SCAN without spin–orbit coupling, with a core electron taken out of one atom in a supercell of 64 atoms, and the valence electrons relaxed (ΔSCF). Our own script subtracts the reference crystal's result", "program": "VASP 6.6.1, with our DFT code and pydefect 0.10.1 for a charged supercell's images", "known_error": "We have set no line of Sm against a measurement, and it may miss by more than other elements' did. In our tests on 16 lines of oxides with a gap, 11 shifts were 0.4 to 1.5 eV above the measured ones, by 1.1 on average, and the others, which were Ti's and those of the narrow-gap Bi₂O₂Se, were up to 0.8 below them."}, "notes": ["The hole leaves the supercell charged. The screening part includes a correction of +0.43 eV for its periodic images, with the electrons' permittivity of 4.8 to 4.9 that our DFT code gives in r²SCAN.", "Counted from the valence band's top, as the known error's measurements of such crystals are too, a shift tells as much of that top as of the atom's charge. Counted from the Fermi level, as most spectra are, the line would lie higher by up to that top's real distance from the conduction band. The top is r²SCAN's, whose error differs between kinds of state, so a small shift between two crystals with unlike tops may be the functional's.", "The 4f electrons of Sm are held in the core, so the line is counted from a valence band's top that leaves out their levels, though those may be the real crystal's highest filled ones.", "The 4f shell of Sm is frozen as in the trivalent ion, so it neither screens a hole nor couples to it. A real line is a multiplet, and lies several eV away if the ion has another valence.", "The sites of Sm are numbered as the structure lists them, and a value without a site is the mean over its atoms.", "A positive shift is a higher binding energy than the reference's. The initial-state part is from the level's depth in the ground state, and the screening part is positive where the hole is screened less well than in the reference. Satellites, vibrations and surfaces are left out.", "The level's depth is from the crystal's own cell, and the screening part from two runs of the supercell with the same settings, with the hole and without. There the hole's atom is a species of its own, and the others may have softer PAW files.", "The reference was calculated at its structure as relaxed in r²SCAN.", "The remaining notes are on the crystal's structure and ground state.", "Sm is calculated as trivalent, with its 4f electrons held in the core, so their moment and levels are left out. Its PAW file is pslibrary's, regenerated with an added f projector that was set by agreement with VASP.", "Sm's empty 4f level may really lie below the conduction band, and narrow the gap.", "The gap in r²SCAN is usually too narrow, unless a real 4f level lies inside it."], "structure": {"cell": {"a": 6.123, "b": 7.093, "c": 10.937}, "sites": [["Sm", "4c", 0.1079, 0.25, 0], ["Sm", "4d", 0.3705, 0.5332, 0.25], ["Si", "4c", 0.612, 0.25, 0], ["O", "8e", 0.2285, 0.573, 0.0323], ["O", "8e", 0.449, 0.2362, 0.6185], ["Se", "4d", 0.0773, 0.8842, 0.25]], "relaxed_in": "r²SCAN", "starting_structure": "a calculated one from the Materials Project"}, "values": {"binding_energy_shift_eV": 1.81, "initial_state_part_eV": -0.23, "screening_part_eV": 2.04, "binding_energy_shift_by_site_eV": {"Sm1": 1.83, "Sm2": 1.79}, "initial_state_part_by_site_eV": {"Sm1": -0.22, "Sm2": -0.24}, "screening_part_by_site_eV": {"Sm1": 2.05, "Sm2": 2.03}, "counted_from": "the valence band's top", "reference_counted_from": "the Fermi level"}, "ground_state": {"method": "r²SCAN", "program": "our DFT code", "energy_above_hull_meV_per_atom": 0, "magnetic_order_without_4f_moments": "none"}, "notes_on_the_results": {"notes": ["Only the shift is given, since we have no measured line of the reference to set a scale."]}, "run_times": {"this_property": ["Our DFT code, r²SCAN DFPT permittivity and Born charges with their ground state (32 atoms, 24 k-points, 192-point k-mesh for the field's response in a reduced basis): 4.7 min on 16 vCPUs (AMD EPYC).", "pydefect, image-charge correction: 1 s on 4 vCPUs (Intel Xeon).", "Its runs, timed or not, include those on its reference."]}}